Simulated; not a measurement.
{"formula": "MgPtNbO6", "space_group": "P4_2nm", "property": "magnetic ground state among collinear orders", "method": {"name": "r²SCAN", "program": "dft", "known_error": "On oxides and halides that come out as metals without a U in our tests, it told rightly whether a magnet has a net moment or is an antiferromagnet in 25 of 44, and gave moments to 32 of 38 that have no magnetic order. Its competing phases and elements may have used any of our builds. Put on one zero, their energies agreed within 0.13 meV per atom in nine of ten, but about one magnetic run in fifty ended in another state."}, "notes": ["The moments are spins alone, and a site's is that within a sphere whose radius is about 0.4 of its atom's shortest bond.", "A label such as O1 counts that element's sites, in the structure's order.", "The values with spin–orbit coupling rest on a further run, with no atom moved and the spins started along c. All the others leave it out.", "Without a U, r²SCAN can turn an insulating oxide or halide with moments into a metal.", "r²SCAN can give a metal moments that are too large, or that the real one lacks, and can choose the wrong order."], "caution": "Some of these results are doubtful; see the notes after them.", "structure": {"cell": {"a": 4.67, "c": 9.23}, "sites": [["Mg", "2a", 0, 0, 0], ["Pt", "2a", 0, 0, 0.3314], ["Nb", "2a", 0, 0, 0.6702], ["O", "4c", 0.1879, 0.1879, 0.4991], ["O", "4c", 0.1973, 0.1973, 0.1715], ["O", "4c", 0.2041, 0.2041, 0.8237]], "relaxed_in": "r²SCAN", "starting_structure": "a calculated one from the Alexandria database"}, "values": {"magnetic_order": "ferromagnetic", "kind_of_order_is_decided_in_this_method": true, "net_moment_μB_per_formula_unit": 1.0, "magnetisation_T": 0.12, "site_moments_μB": {"Pt": 0.28, "O1": 0.1, "O2": 0.13, "O3": 0.08}, "spin_polarisation_at_fermi_level_percent": -82, "whole_band_gap_of_the_insulating_spin_eV": 1.77, "with_spin_orbit": {"sizes_of_spin_moments_μB": {"Pt": 0.19}, "net_spin_moment_μB_per_formula_unit": 0.68}, "without_it_on_the_same_k_points": {"sizes_of_spin_moments_μB": {"Pt": 0.28}, "net_spin_moment_μB_per_formula_unit": 1.0}, "list_of_orders": [{"order": "parallel spins", "energy_meV_per_magnetic_atom": 0}, {"order": "spins opposed in none of the Pt–Pt pairs at 4.67 Å and half at 5.67 Å", "energy_meV_per_magnetic_atom": 13.0}, {"order": "spins opposed in none of the Pt–Pt pairs at 4.67 Å and all at 5.67 Å", "energy_meV_per_magnetic_atom": 24}, {"order": "spins opposed in all of the Pt–Pt pairs at 4.67 Å and half at 5.67 Å", "energy_meV_per_magnetic_atom": 27}]}, "ground_state": {"method": "r²SCAN", "program": "dft", "energy_above_hull_meV_per_atom": 88}, "notes_on_the_results": {"notes": ["By their coarse meshes of k-points, the list's energies can be several meV off.", "The polarisation is averaged over about 0.1 eV, and is negative since it favours the minority spin.", "This is the lowest state found from eight collinear starts. The list's distances and energies, per Pt, are from rougher runs with fewer k-points, on the structure relaxed from parallel spins. With the two compared states relaxed and with the full k-points, the best other state of short period (spins opposed in none of the pairs at 4.67 Å and all at 5.67 Å) lies 19.8 meV per Pt higher. An order that turns over less often, as with two layers up and two down, or unevenly, as with one spin in four, lies closer to parallel spins, at +11.9 meV per Pt with the full k-points, but isn't counted as the best other state. The list leaves out the state without moments, which lies at +34.", "It is a half-metal, with its gap in the majority spin. The polarisation's average reaches an edge of that gap, so the polarisation isn't a half-metal's 100% in the other spin, and the crystal may only be near one.", "Spin–orbit coupling takes the ground state's density of states at the Fermi level from 0.27 to 0.48 per eV per atom."]}}